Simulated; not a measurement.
{"property": "binding energies and charge levels of a defect pair", "host": "zinc-blende GaAs", "formula": "GaAs", "space_group": "F-43m", "defect": "S on a site of As next to an interstitial H", "symbol": "S_As–H_i", "method": "The defects' values and the gaps are calculated by DFT, and not measured. The main ones are the hybrid HSE06's, with r²SCAN's beside them where those were obtained. The program is the DFT code, a plane-wave PAW code, at 420 eV, with one mean-value k-point in each supercell. In every functional the cell is held at r²SCAN's lattice, and the host's sites and the distances between them are r²SCAN's. At each charge r²SCAN relaxed many starts in the small cell (sites, bonds made or broken, spins and random moves), and the best of those in the main cell. HSE06 then relaxed the best few at the charges that might be stable, with further starts where a carrier might settle on one atom. In the main cell the lowest states' energies add r²SCAN's change from that k-point to a 2×2×2 mesh. Charged cells have Kumagai and Oba's correction (Phys. Rev. B 89, 195205), by our own code, with the static permittivity. Band edges are the perfect crystal's in the same functional, a hybrid's from a coarse mesh plus r²SCAN's change to a fine one, and they aren't shifted to the measured gap. As a check of the size, r²SCAN's lowest structures were relaxed again in the large cell. There is no spin–orbit coupling, dispersion term or vibrational energy. Each run's spin is collinear and fixed. Open shells with no net spin were tried only on dangling bonds in a covalent crystal, or where some moments had turned over by themselves. Holes on separate anions were mostly tried only with parallel spins, so their net spin is undecided.", "known_error": "Against 60 measured levels of pairs, most of them in Si and none a deep one in an oxide, this method's HSE06 missed by 0.09 eV on average and by at most 0.42, so close levels or spins may be in the wrong order, and 14 of the 60 came out metastable or at or beyond a band's edge. Against 18 measured binding energies HSE06 missed by 0.21 eV on average and by at most 0.74, nearly always binding too strongly. Other functionals' values weren't checked against measurements. Levels in wide-gap oxides and nitrides are probably less sure, since they move with the share of exact exchange. The large cell moved about 95% of r²SCAN's levels and bindings by 0.09 eV or less, though it tends to move a layered host's further. Searching 61 defects again, with three times the random moves, found a lower state in HSE06 for 5 of them, by 0.2 to 0.5 eV, and at 7 of 183 stable charges.", "definitions": "The two parts are nearest neighbours of their kinds of site, and an interstitial lies beside its partner or on an atom beside it. A binding energy is the separate parts' energy less the pair's, so it's positive where they attract. At a fixed charge the parts share it in the cheapest way that their counted states allow, which may leave a hole (h⁺) or an electron (e⁻) to the crystal. At a given Fermi level each has its own stable charge, and electrons come and go at that level. A neutral defect is the lowest of its neutral state and its charged ones with their carriers given to the crystal, at the band's edge or self-trapped. Each charge has the lowest sites, shape and spin that were found for it, so a level may join states on unlike sites. Levels are thermodynamic. Stable charges, structures and unlabelled values are HSE06's. A level at or just beyond an edge is of a localised state, and may lie inside the real gap, above all where HSE06's is too narrow. Another functional's values are for the same charges, from its own valence band, and may lie outside its own gap. They're left out where no such state was obtained in it, or its lowest isn't counted. A state isn't counted if a carrier has over 30% of its weight spread on the far half of the atoms, so shallow, hydrogen-like levels are missing, and such a donor or acceptor shows as charged across the gap. Nor is one in which the host breaks down at an extreme charge, by joining its anions with more holes than the parts bring or by further atoms leaving their sites, though most that have a milder charge's shape do count, as do most pairs with v_O at +2. Such states weren't searched in full. A state's energy is its cell's less the perfect cell's, with its electrons exchanged at the valence band's top and no reservoir for its atoms. Its nearest atoms are in Å from its middle. An atom's moment is the spin in its share of the cell, which can be a neighbour's dangling bond's. A small v is a vacancy.", "notes_with_values_in_HSE06_unless_they_name_another_method": [], "band_gap_eV": {"HSE06": 1.35, "r2SCAN": 0.96}, "binding_energies": {"at_fixed_charge": [{"reaction": "S_As(+1) + H_i(+1) → S_As–H_i(+2)", "binding_eV": {"HSE06": -0.36, "r2SCAN": -0.35, "r2SCAN_in_the_large_cell": -0.35}}, {"reaction": "S_As(+1) + H_i(-1) → S_As–H_i(0)", "binding_eV": {"HSE06": 0.83, "r2SCAN": 0.82, "r2SCAN_in_the_large_cell": 0.82}}], "by_fermi_level_in_HSE06": [{"fermi_level": "the valence band's top", "reaction": "S_As(+1) + H_i(+1) → S_As–H_i(+2)", "binding_eV": {"HSE06": -0.36}}, {"fermi_level": "mid-gap", "reaction": "S_As(+1) + H_i(+1) + 2 e⁻ → S_As–H_i(0)", "binding_eV": {"HSE06": 0.36}}, {"fermi_level": "the conduction band's bottom", "reaction": "S_As(+1) + H_i(-1) → S_As–H_i(0)", "binding_eV": {"HSE06": 0.83}}], "between_neutral_defects_in_HSE06": {"binding_eV": {"HSE06": 1.71}, "with_their_carriers_in_the_crystal": ["S_As(+1)", "H_i(+1)"]}}, "stable_charges_in_HSE06": [2, 0], "charge_transition_levels": [{"transition": "(+2/0)", "above_valence_band_eV": {"HSE06": 0.31, "r2SCAN": 0.12, "r2SCAN_in_the_large_cell": 0.12}, "below_conduction_band_in_HSE06_eV": 1.04}], "levels_of_metastable_charges_between": [{"transition": "(+2/+1)", "above_valence_band_eV": {"HSE06": 0.79, "r2SCAN": 0.52}, "below_conduction_band_in_HSE06_eV": 0.56}], "parts_alone": {"S_As": {"stable_charges_in_HSE06": [1], "charge_transition_levels": []}, "H_i": {"stable_charges_in_HSE06": [1, -1], "charge_transition_levels": [{"transition": "(+1/-1)", "above_valence_band_eV": {"HSE06": 0.91, "r2SCAN": 0.7, "r2SCAN_in_the_large_cell": 0.7}, "below_conduction_band_in_HSE06_eV": 0.44}], "levels_of_metastable_charges_between": [{"transition": "(0/-1)", "above_valence_band_eV": {"HSE06": 0.43, "r2SCAN": 0.3, "r2SCAN_in_the_large_cell": 0.31}, "below_conduction_band_in_HSE06_eV": 0.92}]}}, "states": [{"method": "HSE06, with r²SCAN's change to the finer mesh in its energy", "charge": 2, "stable_for_fermi_levels_eV": [0.0, 0.31], "net_spin_μB": 0, "structure": "One S lies on a 4-fold site of As, with 4 Ga at 2.36 to 2.53 Å. One H lies between the sites, with 1 As at 1.54 Å and 1 Ga at 1.86 Å. Those two atoms are 3.14 Å apart. Of the host's other atoms, these have drawn apart: Ga–As from 2.45 to 3.39 Å.", "energy_eV": {"HSE06": 3939.059}, "of_which_Kumagai_Oba_correction_eV": 0.322, "nearest_atoms": ["S -0.30 1.09 -1.09", "H 0.30 -1.09 1.09", "As -0.53 -2.01 2.01", "Ga 1.43 -0.05 0.06", "Ga 1.15 2.54 -2.53", "Ga -1.76 2.51 0.42", "Ga -1.76 -0.41 -2.51", "Ga -1.81 -3.30 0.34", "Ga -1.81 -0.34 3.31", "Ga 1.16 -3.29 3.29", "As 2.56 -1.81 -1.12", "As 2.56 1.12 1.81"], "next_state_found": {"method": "HSE06, with r²SCAN's change to the finer mesh in its energy", "higher_by_eV": {"HSE06": 0.22}, "net_spin_μB": 0, "structure": "One H lies between the sites, with 1 S at 1.35 Å and 1 Ga at 2.27 Å. One S lies 0.47 Å from a 4-fold site of As, with 1 H at 1.35 Å and 3 Ga at 2.53 to 2.55 Å. Those two atoms are 1.35 Å apart."}}, {"method": "HSE06, with r²SCAN's change to the finer mesh in its energy", "charge": 1, "stable_for_fermi_levels_eV": null, "net_spin_μB": 1, "structure": "One H lies between the sites, with 1 S at 1.61 Å and 1 Ga at 1.75 Å. One S lies 0.57 Å from a 4-fold site of As, with 1 H at 1.61 Å and 3 Ga at 2.44 to 2.45 Å. Those two atoms are 1.61 Å apart. Its largest moments, in μB, are 0.33 on S, 0.25 on H and 0.15 on Ga.", "energy_eV": {"HSE06": 3939.847}, "of_which_Kumagai_Oba_correction_eV": 0.073}, {"method": "HSE06, with r²SCAN's change to the finer mesh in its energy", "charge": 0, "stable_for_fermi_levels_eV": [0.31, 1.35], "net_spin_μB": 0, "structure": "One H lies between the sites, with 1 Ga at 1.62 Å. One S lies on a 4-fold site of As, with 3 Ga at 2.38 Å. Those two atoms are 5.05 Å apart.", "energy_eV": {"HSE06": 3939.686}, "of_which_Kumagai_Oba_correction_eV": 0, "nearest_atoms": ["H -1.46 -1.46 -1.46", "S 1.46 1.46 1.46", "Ga -0.52 -0.52 -0.52", "Ga 2.82 0.05 2.81", "Ga 2.82 2.82 0.05", "Ga 0.05 2.82 2.82", "Ga -2.85 0.00 -2.85", "Ga -2.85 -2.85 0.00", "Ga 0.00 -2.85 -2.85", "As -1.43 -4.27 -1.43", "As -4.27 -1.43 -1.43", "As -1.43 -1.43 -4.27", "As -1.47 -1.47 1.49", "As 1.49 -1.47 -1.47", "As -1.47 1.49 -1.47"], "next_state_found": {"method": "HSE06, with r²SCAN's change to the finer mesh in its energy", "higher_by_eV": {"HSE06": 0.22}, "net_spin_μB": 0, "structure": "One H lies between the sites, with 2 Ga at 1.78 to 1.85 Å. One S lies on a 4-fold site of As, with 4 Ga at 2.39 to 2.52 Å and 1 H at 2.61 Å. Those two atoms are 2.61 Å apart."}}], "search": {"charges_tried": [-2, -1, 0, 1, 2, 3, 4], "r2SCAN_relaxations_in_the_small_cell": 365, "r2SCAN_relaxations_in_the_main_cell": 31, "HSE06_relaxations": 12}, "host_crystal": {"lattice": "relaxed in r²SCAN", "primitive_cell_Å": ["2.8335 -2.8335 0.0000", "-2.8335 0.0000 -2.8333", "2.8335 2.8335 0.0000"], "atoms_Å": ["Ga 0.0000 0.0000 0.0000", "As 1.4167 -1.4167 -1.4167"], "static_permittivity_in_r2SCAN_xx_yy_zz": [13.6, 13.6, 13.6], "supercells": {"small": {"atoms": 64, "nearest_image_Å": 11.3}, "main": {"atoms": 216, "nearest_image_Å": 17.0, "matrix": [[3, 6, 3], [3, 0, 3], [3, 0, -3]], "k_point": [0.23, -0.23, -0.25]}, "large": {"atoms": 440, "nearest_image_Å": 23.7}}}, "run_times": ["search of many r²SCAN relaxations, four at a time, in the small cell, 11 runs (64 to 65 atoms): 1,269 to 2,656 s each on 16 vCPUs (AMD EPYC).", "r²SCAN relaxation, in the main cell: 72 s on 32 vCPUs (AMD EPYC).", "r²SCAN relaxation, in the main cell, 31 runs: 7 to 22 s each on one H100.", "HSE06 band edges, in the primitive cell (2 atoms): 15 s on 32 vCPUs (AMD EPYC).", "r²SCAN band edges, in the primitive cell, 2 runs (2 atoms): 6 to 25 s each on 32 vCPUs (AMD EPYC).", "HSE06 relaxation, in the main cell, 13 runs: 16 to 56 s each on one H100.", "r²SCAN single point, in the main cell on 2×2×2 k-points: 273 s on 32 vCPUs (AMD EPYC).", "r²SCAN single point, in the main cell on 2×2×2 k-points, 18 runs: 11 to 21 s each on one H100.", "r²SCAN single point, in the main cell, 8 runs: 5 to 8 s each on one H100.", "r²SCAN relaxation, in the large cell, 3 runs: 14 to 20 s each on one H100."]}